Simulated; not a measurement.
{"material": "amorphous ErPrO₃ on AlGaAs₂", "family": "amorphous insulators on silicon, germanium and other cubic channels", "design": {"channel": "AlGaAs2", "host": "Pr", "guest": "Er", "share": 0.5, "nitrogen": 0}, "what": "one periodic stack of amorphous ErPrO₃ and AlGaAs₂(001), with two interfaces", "formula": "Al24Er24Ga24Pr24As40O84", "method": "A stack is periodic, with two abrupt interfaces on AlGaAs₂(001), and has no native oxide, interlayer, hydrogen or fixed charge. Both of the channel's faces end in Al and Ga. The insulator has just enough extra anions to take the electrons of the faces' cut bonds. The channel is an unstrained, ordered cell of eight atoms, and not a random alloy. The insulator was melted and quenched between the faces by the learned potential PET-MAD, with every mass set to 25 u, under restraints that keep the channel whole, its back bonds free of anions, the anions apart and the film unpolarised. Then r²SCAN relaxed it for up to about eight steps at one k-point, with the channel's inner planes held, and lined up the two sides by the potentials at their atoms. The insulator's edges are medians over 6 cells of the glass alone, which PET-MAD quenched and r²SCAN relaxed. They are from PBE0 with 1/ε∞ of exact exchange, in one snapshot of PET-MAD's zero-point and 300 K vibrations. The channel's edges are HSE06's at r²SCAN's lattice, with the valence edge raised as spin–orbit coupling raises r²SCAN's. The code is our DFT code, but for the channel's lattice and spin–orbit shift and the glass's ε∞, which are VASP's.", "check_against_measurements": {"summary": "This method failed its check, against internal photoemission from one group on 12 channels and photoemission from seven groups on silicon. Between channels, a change in the insulator's conduction edge over the channel's valence edge was 0.68 eV off (root mean square), where 0.5 was allowed and predicting no change gives 0.70. A change of insulator was 0.69 eV off for electrons, against 0.64, and 0.87 for holes, against 0.92. Without silica, both were about twice as far off as predicting no change. Against internal photoemission, the conduction edges of insulators other than silica lay 0.5 eV too low on silicon, on average, and 0.5 eV too high on germanium. Barriers for holes were 0.7 eV too high on average, and Al₂O₃'s and HfO₂'s on silicon 0.9 to 2.3 eV too high. Nine of the alloy channels weren't compared, SiGe among them. The channel's gap, which the barrier for electrons subtracts, is unchecked, as are the density, the permittivity and the bonds.", "properties": {}}, "known_limit": "Where our DFT code holds a lanthanide's 4f shell in the core, it uses pslibrary's PAW files with an added f projector. That projector was set by agreement with VASP, so a repeat in VASP isn't wholly independent.", "caveats": ["The potential feels no long-range field, and it sets where the ions near the interface end up, and so the interface's dipole. Melting eight pairs again in r²SCAN moved their mean barriers by up to 0.7 eV, and the standard errors leave that out.", "A stack has a gap if r²SCAN gives it over 0.3 eV at its one k-point. The others are averaged in, and the mean is unsound if they are the majority.", "The learned potential treated Er as Y. DFT has Er with its 4f shell in the core, so the edges leave out any 4f levels.", "The learned potential treated Pr as La. DFT has Pr with its 4f shell in the core, so the edges leave out any 4f levels.", "By our own rule, a cell is partly crystallised if its cations' strongest Bragg peak is over half a perfect crystal's. Glassy ones have 0.15 to 0.4 of it, and some lie between.", "The hybrid's gaps of these glasses can miss those of real films by about 2 eV either way. Silica's is 9.9 eV against a measured 8.9 (Afanas'ev and Stesmans, 2000)."], "this_stack": {"electron_barrier_ev": 1.209, "hole_barrier_ev": 2.243, "r2scan_gap_at_one_k_point_ev": 2.09}, "mean_of_all_stacks": {"electron_barrier_ev": 1.055, "hole_barrier_ev": 2.4, "percent_with_a_gap": 100.0}, "partly_crystallised": false, "strongest_bragg_peak_of_the_cations": 0.259, "mean_atom_of_the_channel_faces": {"bonds_to_insulator_anions": 2.0, "bonds_to_insulator_cations": 0.0, "bonds_along_the_face": 0.0, "share_with_under_four_bonds": 0.0}, "largest_force_left_ev_angstrom": 0.18, "quench_ps": 13.8, "structure_from_learned_potential": {"lattice_angstrom": [[11.347, 0.0, 0.0], [0.0, 11.347, 0.0], [0.0, 0.0, 33.444]], "sites_fractional": [["Al", 0.9834, 0.9943, 0.4287], ["Ga", 0.2633, 0.2618, 0.4158], ["Al", 0.036, 0.5281, 0.4299], ["Ga", 0.2473, 0.7416, 0.419], ["Al", 0.5443, 0.0194, 0.4299], ["Ga", 0.7551, 0.235, 0.4255], ["Al", 0.4851, 0.4708, 0.4254], ["Ga", 0.782, 0.7626, 0.4217], ["As", 0.1223, 0.3834, 0.3812], ["As", 0.3869, 0.1139, 0.3847], ["As", 0.1277, 0.8862, 0.3845], ["As", 0.3889, 0.6244, 0.3818], ["As", 0.635, 0.3736, 0.3843], ["As", 0.8868, 0.1286, 0.3815], ["As", 0.6305, 0.8735, 0.3833], ["As", 0.8885, 0.6189, 0.3835], ["Al", 0.0034, 0.2557, 0.3386], ["Ga", 0.2545, 0.0021, 0.3402], ["Al", 0.0045, 0.7547, 0.3406], ["Ga", 0.2534, 0.504, 0.3391], ["Al", 0.5039, 0.2501, 0.3411], ["Ga", 0.7543, 0.003, 0.3398], ["Al", 0.5046, 0.7542, 0.3391], ["Ga", 0.7532, 0.501, 0.3406], ["As", 0.1246, 0.125, 0.2969], ["As", 0.3754, 0.375, 0.2969], ["As", 0.1246, 0.625, 0.2969], ["As", 0.3754, 0.875, 0.2969], ["As", 0.6246, 0.125, 0.2969], ["As", 0.8754, 0.375, 0.2969], ["As", 0.6246, 0.625, 0.2969], ["As", 0.8754, 0.875, 0.2969], ["Al", 0.0, 0.0, 0.2545], ["Ga", 0.25, 0.25, 0.2545], ["Al", 0.0, 0.5, 0.2545], ["Ga", 0.25, 0.75, 0.2545], ["Al", 0.5, 0.0, 0.2545], ["Ga", 0.75, 0.25, 0.2545], ["Al", 0.5, 0.5, 0.2545], ["Ga", 0.75, 0.75, 0.2545], ["As", 0.1246, 0.375, 0.2121], ["As", 0.3754, 0.125, 0.2121], ["As", 0.1246, 0.875, 0.2121], ["As", 0.3754, 0.625, 0.2121], ["As", 0.6246, 0.375, 0.2121], ["As", 0.8754, 0.125, 0.2121], ["As", 0.6246, 0.875, 0.2121], ["As", 0.8754, 0.625, 0.2121], ["Al", 0.0, 0.25, 0.1696], ["Ga", 0.25, 0.0, 0.1696], ["Al", 0.0, 0.75, 0.1696], ["Ga", 0.25, 0.5, 0.1696], ["Al", 0.5, 0.25, 0.1696], ["Ga", 0.75, 0.0, 0.1696], ["Al", 0.5, 0.75, 0.1696], ["Ga", 0.75, 0.5, 0.1696], ["As", 0.1246, 0.125, 0.1272], ["As", 0.3754, 0.375, 0.1272], ["As", 0.1246, 0.625, 0.1272], ["As", 0.3754, 0.875, 0.1272], ["As", 0.6246, 0.125, 0.1272], ["As", 0.8754, 0.375, 0.1272], ["As", 0.6246, 0.625, 0.1272], ["As", 0.8754, 0.875, 0.1272], ["Al", 0.0, 0.9986, 0.0852], ["Ga", 0.2439, 0.2557, 0.0862], ["Al", 0.0007, 0.4956, 0.0834], ["Ga", 0.2572, 0.7475, 0.0847], ["Al", 0.4993, 0.0017, 0.0841], ["Ga", 0.7445, 0.2554, 0.0841], ["Al", 0.5004, 0.5015, 0.0832], ["Ga", 0.7561, 0.747, 0.0839], ["As", 0.1202, 0.3683, 0.0383], ["As", 0.375, 0.143, 0.0447], ["As", 0.1272, 0.8683, 0.0426], ["As", 0.3921, 0.6385, 0.0389], ["As", 0.6053, 0.3661, 0.0373], ["As", 0.8819, 0.1351, 0.0447], ["As", 0.6268, 0.8713, 0.0428], ["As", 0.8829, 0.6203, 0.0386], ["Al", 0.0237, 0.2101, 0.9941], ["Ga", 0.2401, 0.0218, 0.009], ["Al", 0.0459, 0.7147, 0.9971], ["Ga", 0.2549, 0.5063, 0.0055], ["Al", 0.4324, 0.2842, 0.9897], ["Ga", 0.7405, 0.0183, 0.0082], ["Al", 0.5496, 0.7373, 0.9911], ["Ga", 0.7293, 0.5009, 0.0018], ["O", 0.288, 0.5608, 0.539], ["Er", 0.7674, 0.1429, 0.8369], ["Pr", 0.3762, 0.1966, 0.5866], ["O", 0.9871, 0.8225, 0.8269], ["O", 0.5655, 0.5409, 0.8726], ["O", 0.4334, 0.524, 0.7109], ["O", 0.3066, 0.794, 0.4689], ["Pr", 0.3468, 0.6193, 0.7683], ["O", 0.8829, 0.5371, 0.7002], ["O", 0.3246, 0.9763, 0.9638], ["O", 0.4973, 0.3684, 0.5512], ["O", 0.0311, 0.4095, 0.8231], ["O", 0.6976, 0.738, 0.806], ["O", 0.1219, 0.1966, 0.8621], ["O", 0.2075, 0.7013, 0.8135], ["O", 0.7604, 0.9535, 0.7377], ["Pr", 0.7471, 0.2289, 0.9423], ["Pr", 0.0005, 0.3612, 0.8918], ["O", 0.8919, 0.0189, 0.8766], ["Er", 0.4954, 0.6749, 0.6731], ["O", 0.3614, 0.2773, 0.8724], ["Er", 0.2913, 0.0635, 0.752], ["Pr", 0.5206, 0.7297, 0.4765], ["O", 0.496, 0.8113, 0.9493], ["O", 0.2025, 0.6969, 0.7257], ["O", 0.7378, 0.7261, 0.4749], ["O", 0.6391, 0.1302, 0.4451], ["Er", 0.5197, 0.0193, 0.9414], ["O", 0.9044, 0.5551, 0.8786], ["Er", 0.4731, 0.3788, 0.6656], ["O", 0.6283, 0.748, 0.7122], ["O", 0.4015, 0.9988, 0.8809], ["O", 0.1928, 0.2333, 0.4649], ["O", 0.3015, 0.3465, 0.6335], ["Er", 0.4758, 0.3149, 0.7634], ["Er", 0.088, 0.7944, 0.7679], ["O", 0.3463, 0.7106, 0.888], ["O", 0.3758, 0.3683, 0.4343], ["Er", 0.8773, 0.5191, 0.6214], ["O", 0.0624, 0.4862, 0.6472], ["O", 0.8071, 0.8921, 0.5719], ["O", 0.5029, 0.9466, 0.4737], ["Er", 0.0507, 0.0274, 0.8372], ["O", 0.9941, 0.6184, 0.7785], ["O", 0.8077, 0.2744, 0.4764], ["O", 0.3796, 0.4443, 0.8024], ["Er", 0.9897, 0.4294, 0.7618], ["O", 0.5537, 0.7223, 0.542], ["O", 0.6295, 0.9904, 0.6431], ["Pr", 0.2766, 0.7919, 0.9432], ["O", 0.7947, 0.4431, 0.9549], ["O", 0.4297, 0.1952, 0.948], ["O", 0.957, 0.7649, 0.5158], ["O", 0.8778, 0.8865, 0.4362], ["Er", 0.293, 0.8538, 0.8424], ["O", 0.9932, 0.0522, 0.4775], ["Er", 0.5956, 0.8885, 0.7668], ["O", 0.6516, 0.6314, 0.9776], ["O", 0.5976, 0.3118, 0.7123], ["Pr", 0.6143, 0.2312, 0.5101], ["O", 0.1236, 0.0996, 0.7218], ["Pr", 0.0187, 0.2634, 0.4939], ["Pr", 0.7201, 0.4528, 0.8372], ["Er", 0.0575, 0.6068, 0.8401], ["O", 0.9281, 0.2753, 0.7242], ["O", 0.1702, 0.3154, 0.5469], ["O", 0.4047, 0.9842, 0.5624], ["Pr", 0.1704, 0.2783, 0.6913], ["Pr", 0.9889, 0.7983, 0.5869], ["O", 0.1894, 0.4736, 0.8744], ["Er", 0.807, 0.8634, 0.8409], ["O", 0.6504, 0.9904, 0.8228], ["O", 0.867, 0.0605, 0.6656], ["O", 0.3516, 0.4107, 0.972], ["O", 0.8143, 0.9977, 0.9603], ["Er", 0.7767, 0.3745, 0.7056], ["O", 0.1476, 0.7625, 0.6312], ["Er", 0.5651, 0.5414, 0.5676], ["Pr", 0.2557, 0.1295, 0.9133], ["Pr", 0.1656, 0.6983, 0.5105], ["O", 0.9603, 0.2294, 0.9471], ["O", 0.9146, 0.0942, 0.7973], ["O", 0.3672, 0.2213, 0.711], ["Pr", 0.3329, 0.3801, 0.5034], ["O", 0.4518, 0.9754, 0.7318], ["O", 0.1626, 0.6245, 0.9792], ["Er", 0.4758, 0.0722, 0.6748], ["O", 0.3629, 0.1822, 0.7963], ["Er", 0.9778, 0.9733, 0.9342], ["O", 0.3207, 0.0551, 0.6377], ["O", 0.6756, 0.1037, 0.555], ["Er", 0.927, 0.0845, 0.7303], ["O", 0.9582, 0.7996, 0.7185], ["O", 0.9956, 0.7837, 0.9533], ["O", 0.9997, 0.5812, 0.5673], ["Er", 0.2247, 0.3301, 0.8204], ["O", 0.8127, 0.3012, 0.8731], ["O", 0.1864, 0.8686, 0.5497], ["Pr", 0.8044, 0.6666, 0.7487], ["O", 0.1185, 0.0944, 0.9783], ["O", 0.9861, 0.4799, 0.4768], ["O", 0.7381, 0.778, 0.8929], ["Er", 0.4907, 0.1452, 0.8479], ["Er", 0.8661, 0.5933, 0.5149], ["O", 0.6298, 0.1291, 0.8957], ["O", 0.7826, 0.4634, 0.772], ["Er", 0.0586, 0.6662, 0.6799], ["Pr", 0.1807, 0.4752, 0.5923], ["O", 0.7903, 0.3529, 0.6403], ["Pr", 0.784, 0.8777, 0.6748], ["O", 0.1548, 0.9419, 0.8939], ["O", 0.5139, 0.5234, 0.4733], ["O", 0.1719, 0.368, 0.7525], ["Pr", 0.8275, 0.65, 0.9334], ["O", 0.6146, 0.2687, 0.8136], ["O", 0.4449, 0.7943, 0.8065], ["O", 0.7545, 0.5277, 0.5628], ["O", 0.5312, 0.2163, 0.6317], ["O", 0.4079, 0.1805, 0.5129], ["Pr", 0.8326, 0.922, 0.5044], ["Pr", 0.7394, 0.1609, 0.6212], ["Pr", 0.3794, 0.4665, 0.8954], ["Pr", 0.5513, 0.7394, 0.8673], ["O", 0.1925, 0.953, 0.7961], ["O", 0.5441, 0.5361, 0.6323], ["O", 0.452, 0.8022, 0.6269], ["O", 0.625, 0.1143, 0.9855], ["Pr", 0.588, 0.8996, 0.5793], ["Er", 0.2888, 0.8835, 0.6081], ["O", 0.8919, 0.7077, 0.6384], ["Pr", 0.3182, 0.9998, 0.5012], ["O", 0.1427, 0.6324, 0.4417]]}, "structure_after_r2scan": {"lattice_angstrom": [[11.347, 0.0, 0.0], [0.0, 11.347, 0.0], [0.0, 0.0, 33.444]], "sites_fractional": [["Al", 0.9785, 0.99, 0.4268], ["Ga", 0.2607, 0.2569, 0.417], ["Al", 0.0287, 0.5256, 0.4309], ["Ga", 0.2404, 0.7371, 0.4215], ["Al", 0.533, 0.0173, 0.4302], ["Ga", 0.7447, 0.2316, 0.4268], ["Al", 0.4745, 0.47, 0.4277], ["Ga", 0.774, 0.7591, 0.4197], ["As", 0.1204, 0.381, 0.3824], ["As", 0.3837, 0.1143, 0.3838], ["As", 0.127, 0.8827, 0.3844], ["As", 0.3826, 0.6227, 0.383], ["As", 0.6279, 0.3742, 0.3859], ["As", 0.8804, 0.1297, 0.382], ["As", 0.6243, 0.8738, 0.3831], ["As", 0.8846, 0.6157, 0.3831], ["Al", 0.0014, 0.2543, 0.3392], ["Ga", 0.2528, 0.0001, 0.34], ["Al", 0.0023, 0.7524, 0.341], ["Ga", 0.2504, 0.5014, 0.3396], ["Al", 0.5028, 0.2499, 0.3413], ["Ga", 0.7516, 0.0012, 0.3401], ["Al", 0.5006, 0.751, 0.3396], ["Ga", 0.7496, 0.4976, 0.341], ["As", 0.1246, 0.125, 0.2969], ["As", 0.3754, 0.375, 0.2969], ["As", 0.1246, 0.625, 0.2969], ["As", 0.3754, 0.875, 0.2969], ["As", 0.6246, 0.125, 0.2969], ["As", 0.8754, 0.375, 0.2969], ["As", 0.6246, 0.625, 0.2969], ["As", 0.8754, 0.875, 0.2969], ["Al", 0.0, 0.0, 0.2545], ["Ga", 0.25, 0.25, 0.2545], ["Al", 0.0, 0.5, 0.2545], ["Ga", 0.25, 0.75, 0.2545], ["Al", 0.5, 0.0, 0.2545], ["Ga", 0.75, 0.25, 0.2545], ["Al", 0.5, 0.5, 0.2545], ["Ga", 0.75, 0.75, 0.2545], ["As", 0.1246, 0.375, 0.2121], ["As", 0.3754, 0.125, 0.2121], ["As", 0.1246, 0.875, 0.2121], ["As", 0.3754, 0.625, 0.2121], ["As", 0.6246, 0.375, 0.2121], ["As", 0.8754, 0.125, 0.2121], ["As", 0.6246, 0.875, 0.2121], ["As", 0.8754, 0.625, 0.2121], ["Al", 0.0, 0.25, 0.1696], ["Ga", 0.25, 0.0, 0.1696], ["Al", 0.0, 0.75, 0.1696], ["Ga", 0.25, 0.5, 0.1696], ["Al", 0.5, 0.25, 0.1696], ["Ga", 0.75, 0.0, 0.1696], ["Al", 0.5, 0.75, 0.1696], ["Ga", 0.75, 0.5, 0.1696], ["As", 0.1246, 0.125, 0.1272], ["As", 0.3754, 0.375, 0.1272], ["As", 0.1246, 0.625, 0.1272], ["As", 0.3754, 0.875, 0.1272], ["As", 0.6246, 0.125, 0.1272], ["As", 0.8754, 0.375, 0.1272], ["As", 0.6246, 0.625, 0.1272], ["As", 0.8754, 0.875, 0.1272], ["Al", 0.9991, 0.9985, 0.0846], ["Ga", 0.2452, 0.2542, 0.0858], ["Al", 0.0021, 0.4933, 0.0827], ["Ga", 0.2539, 0.7497, 0.0837], ["Al", 0.4995, 0.0016, 0.0831], ["Ga", 0.7442, 0.2556, 0.0842], ["Al", 0.4995, 0.5012, 0.0832], ["Ga", 0.7583, 0.7439, 0.0836], ["As", 0.1216, 0.3646, 0.0376], ["As", 0.3698, 0.1374, 0.043], ["As", 0.118, 0.864, 0.0402], ["As", 0.3909, 0.6386, 0.0386], ["As", 0.5978, 0.3595, 0.0383], ["As", 0.8823, 0.1373, 0.0448], ["As", 0.6312, 0.8711, 0.0427], ["As", 0.8785, 0.611, 0.0379], ["Al", 0.0217, 0.2069, 0.9922], ["Ga", 0.2324, 0.0176, 0.0064], ["Al", 0.037, 0.7045, 0.9954], ["Ga", 0.2553, 0.5043, 0.0045], ["Al", 0.4242, 0.2786, 0.9875], ["Ga", 0.7432, 0.0194, 0.0072], ["Al", 0.5516, 0.7365, 0.9922], ["Ga", 0.7187, 0.4927, 0.0015], ["O", 0.2687, 0.5453, 0.5432], ["Er", 0.7567, 0.121, 0.8364], ["Pr", 0.4015, 0.1855, 0.5887], ["O", 0.9753, 0.8005, 0.8266], ["O", 0.5579, 0.5219, 0.868], ["O", 0.4087, 0.5438, 0.7024], ["O", 0.2995, 0.7883, 0.4714], ["Pr", 0.3332, 0.6108, 0.7647], ["O", 0.8341, 0.5325, 0.6934], ["O", 0.3189, 0.9705, 0.9621], ["O", 0.4901, 0.3661, 0.5514], ["O", 0.0301, 0.3931, 0.8182], ["O", 0.687, 0.7309, 0.8034], ["O", 0.1137, 0.1801, 0.859], ["O", 0.1951, 0.6862, 0.8129], ["O", 0.7445, 0.9621, 0.7381], ["Pr", 0.7499, 0.2176, 0.9397], ["Pr", 0.9986, 0.3424, 0.8868], ["O", 0.8844, 0.9973, 0.8759], ["Er", 0.5003, 0.6757, 0.6704], ["O", 0.3546, 0.2649, 0.8703], ["Er", 0.2825, 0.0446, 0.7541], ["Pr", 0.5157, 0.7287, 0.4787], ["O", 0.4948, 0.8109, 0.951], ["O", 0.1854, 0.6958, 0.7254], ["O", 0.7293, 0.7303, 0.4735], ["O", 0.6276, 0.1278, 0.4458], ["Er", 0.5112, 0.0162, 0.9402], ["O", 0.8942, 0.5304, 0.8744], ["Er", 0.4639, 0.3871, 0.6657], ["O", 0.6276, 0.7465, 0.7124], ["O", 0.3921, 0.9872, 0.8796], ["O", 0.1904, 0.2181, 0.465], ["O", 0.2962, 0.3359, 0.6329], ["Er", 0.4684, 0.2946, 0.7656], ["Er", 0.0743, 0.7808, 0.7687], ["O", 0.346, 0.6978, 0.8871], ["O", 0.3678, 0.3655, 0.4379], ["Er", 0.8602, 0.519, 0.6266], ["O", 0.0448, 0.5001, 0.6492], ["O", 0.7992, 0.9045, 0.57], ["O", 0.4895, 0.9447, 0.4736], ["Er", 0.0417, 0.0107, 0.8366], ["O", 0.9888, 0.6011, 0.7751], ["O", 0.7961, 0.2673, 0.4783], ["O", 0.3704, 0.4286, 0.797], ["Er", 0.9878, 0.4135, 0.759], ["O", 0.5475, 0.719, 0.5442], ["O", 0.6192, 0.9794, 0.6447], ["Pr", 0.2877, 0.7796, 0.9449], ["O", 0.7661, 0.4301, 0.953], ["O", 0.4187, 0.1868, 0.9467], ["O", 0.9527, 0.7537, 0.5158], ["O", 0.8762, 0.8791, 0.4319], ["Er", 0.2831, 0.8328, 0.8419], ["O", 0.9834, 0.0434, 0.4764], ["Er", 0.5909, 0.8796, 0.7657], ["O", 0.6507, 0.6293, 0.9781], ["O", 0.5772, 0.3416, 0.7158], ["Pr", 0.6029, 0.23, 0.5102], ["O", 0.117, 0.0842, 0.7236], ["Pr", 0.0096, 0.2551, 0.4916], ["Pr", 0.7164, 0.4284, 0.8358], ["Er", 0.0473, 0.5867, 0.8366], ["O", 0.9127, 0.2644, 0.7254], ["O", 0.1354, 0.3099, 0.5445], ["O", 0.3947, 0.9802, 0.5645], ["Pr", 0.1782, 0.255, 0.6914], ["Pr", 0.9758, 0.7986, 0.5863], ["O", 0.1805, 0.4585, 0.8708], ["Er", 0.7986, 0.8487, 0.8395], ["O", 0.6404, 0.9723, 0.823], ["O", 0.8633, 0.0539, 0.6671], ["O", 0.3508, 0.41, 0.9694], ["O", 0.8329, 0.0174, 0.9613], ["Er", 0.7617, 0.3654, 0.706], ["O", 0.1301, 0.7859, 0.6336], ["Er", 0.5612, 0.5377, 0.5674], ["Pr", 0.2474, 0.1123, 0.9104], ["Pr", 0.1612, 0.6917, 0.5133], ["O", 0.9598, 0.2529, 0.948], ["O", 0.9042, 0.0703, 0.7975], ["O", 0.3647, 0.2031, 0.714], ["Pr", 0.3171, 0.368, 0.5061], ["O", 0.4438, 0.9648, 0.7332], ["O", 0.1628, 0.6251, 0.9785], ["Er", 0.4692, 0.0626, 0.6776], ["O", 0.3512, 0.1648, 0.797], ["Er", 0.9726, 0.9438, 0.9308], ["O", 0.3201, 0.0518, 0.6401], ["O", 0.6315, 0.1119, 0.5623], ["Er", 0.9191, 0.0779, 0.7307], ["O", 0.9409, 0.7893, 0.7206], ["O", 0.9723, 0.7616, 0.9516], ["O", 0.9914, 0.5799, 0.5681], ["Er", 0.2194, 0.3167, 0.8183], ["O", 0.8089, 0.2773, 0.8709], ["O", 0.1785, 0.8648, 0.551], ["Pr", 0.7955, 0.6494, 0.7488], ["O", 0.1147, 0.0926, 0.9743], ["O", 0.9752, 0.4719, 0.4767], ["O", 0.7297, 0.7619, 0.8901], ["Er", 0.4816, 0.1316, 0.848], ["Er", 0.8665, 0.5817, 0.5181], ["O", 0.6206, 0.1172, 0.894], ["O", 0.7832, 0.4495, 0.7711], ["Er", 0.0513, 0.6783, 0.678], ["Pr", 0.1577, 0.4551, 0.5927], ["O", 0.7862, 0.3423, 0.6414], ["Pr", 0.7765, 0.8729, 0.6769], ["O", 0.143, 0.927, 0.8924], ["O", 0.5041, 0.5243, 0.4752], ["O", 0.1668, 0.3526, 0.7505], ["Pr", 0.8158, 0.6281, 0.9298], ["O", 0.6081, 0.2472, 0.8124], ["O", 0.4307, 0.7775, 0.8039], ["O", 0.747, 0.5249, 0.5638], ["O", 0.5345, 0.2147, 0.641], ["O", 0.3973, 0.1778, 0.5152], ["Pr", 0.8313, 0.9061, 0.5008], ["Pr", 0.7319, 0.1523, 0.6236], ["Pr", 0.3716, 0.454, 0.8937], ["Pr", 0.5461, 0.7208, 0.8616], ["O", 0.1817, 0.9353, 0.7968], ["O", 0.5465, 0.5328, 0.6315], ["O", 0.4382, 0.7986, 0.627], ["O", 0.6234, 0.104, 0.9824], ["Pr", 0.5787, 0.8988, 0.5804], ["Er", 0.2799, 0.8856, 0.6095], ["O", 0.8808, 0.7125, 0.6388], ["Pr", 0.3059, 0.9942, 0.5033], ["O", 0.1345, 0.6293, 0.4442]]}, "definitions": "The barrier for holes is the channel's valence edge less the insulator's, and that for electrons is the insulator's conduction edge less the channel's. By our own rule, the glass's valence edge passes over one filled level for every 20 anions, which in oxides usually puts it 0.2 to 0.7 eV under the highest, and with nitrogen can put it further. Its conduction edge passes over up to as many empty levels that are spread over fewer than ten atoms.", "run_times": ["r²SCAN and HSE06 on the channel's crystal in our DFT code (8 atoms): 41 s on 16 vCPUs (AMD EPYC).", "melt, quench and vibrations of the glass with PET-MAD, 6 runs (95 atoms): 761 to 2,011 s each on 4 vCPUs (AMD EPYC, Intel Xeon).", "r²SCAN relaxation of the glass in our DFT code, 6 runs (95 atoms): 134 to 705 s each on 16 vCPUs (AMD EPYC, Intel Xeon).", "levels of the glass in our DFT code, once with HSE06 and twice with dielectric-dependent PBE0, 6 runs (95 atoms): 256 to 646 s each on 16 vCPUs (AMD EPYC, Intel Xeon).", "melt and quench of the insulator on the channel with PET-MAD, 10 runs (220 atoms): 600 to 1,286 s each on 16 vCPUs (AMD EPYC, Intel Xeon).", "r²SCAN relaxation of the stack in our DFT code, 10 runs (220 atoms): 329 to 765 s each on 16 vCPUs (AMD EPYC, Intel Xeon)."]}